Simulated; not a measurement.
{"formula": "AgInS2", "space_group": "I-42d", "property": "relaxed structure and ground state", "method": {"name": "AM05", "program": "VASP 6.6.1", "in_general": "The crystal is relaxed with density functional theory in VASP, a plane-wave PAW code, using AM05, a GGA functional, with spin. DFT starts from a learned potential's guess (PET-MAD or PET-OMat) where that lies near the starting structure, and from the starting structure too where the guess goes far. A few collinear magnetic orders are tried wherever a moment survives, and the relaxation keeps the starting symmetry unless such an order lowers it. All this is at 0 K, for perfectly ordered crystals, without zero-point energy, spin–orbit coupling, a Hubbard U or long-range dispersion forces. VASP gives the energies, forces and stresses, and our own optimiser moves the atoms and the cell, with the stress corrected for the finite cutoff."}, "values": {"volume_Å3_per_atom": 24.06, "density_g_per_cm3": 4.95, "band_gap_eV": 0.36, "least_direct_gap_eV": 0.36, "magnetic_order": "none"}, "structure": {"cell": {"a": 5.816, "c": 11.383}, "sites": [["Ag", "4a", 0, 0, 0], ["In", "4b", 0, 0, 0.5], ["S", "8d", 0.256, 0.25, 0.125]], "relaxed_in": "AM05", "starting_structure": "a measured one from the Crystallography Open Database", "before_relaxation": {"space_group": "I-42d", "cell": {"a": 5.876, "c": 11.198}, "sites": [["Ag", "4a", 0, 0, 0], ["In", "4b", 0, 0, 0.5], ["S", "8d", 0.2639, 0.25, 0.125]]}}, "measured": ["Measured at an unlisted temperature: a = 5.876 Å and c = 11.198 Å (Vaipolin et al., Crystal Research and Technology, 1988; COD 1509402). The relaxed volume is 0.4% smaller. In the measured cell, the relaxed fractional coordinates put every atom within 0.05 Å of its measured place."], "notes_on_the_results": {"notes": ["Relaxed AgInS₂: space group I-42d, 8 atoms in the primitive cell, 24.06 Å³ per atom, 4.95 g/cm³", "Neighbours: Ag has 4 S at 2.52 Å [AgS₄ tetrahedron]. In has 4 S at 2.48 Å [InS₄ tetrahedron]. S has 2 In at 2.48 Å and 2 Ag at 2.52 Å.", "Elemental S couldn't be calculated in AM05, so there is no formation energy.", "Magnetism: no moments survive from a start with parallel spins.", "Band gap (AM05): 0.36 eV, direct, at Γ."]}, "run_times": {"this_calculation": ["VASP, AM05 single point, 3 runs (8 atoms): from 45 s (3×3×3 k-mesh, spin-polarised, light settings) to 72 s (5×5×5 k-mesh) on 16 vCPUs (AMD EPYC), summing to 3.0 min.", "The learned potential PET-OMat, finite-difference Hessian to precondition DFT's relaxation (8 atoms): 9 s on 4 vCPUs (Intel Xeon).", "VASP, AM05 relaxation (8 atoms, 75 k-points, 3 steps): 58 s on 16 vCPUs (AMD EPYC).", "VASP, AM05 single point with band energies (8 atoms, 5×5×5 k-mesh, bands at 76 k-points): 1.8 min on 16 vCPUs (Intel Xeon).", "Together these used 93 vCPU-minutes."]}}